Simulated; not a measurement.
{"subject": "A step of wet etching: the Si–O bond of Si(OSiH₃)₂(OH)–OSiH₃, attacked in water by water, helped by HF, with 3 further water molecules", "context": "The cluster is a free molecule that stands for one site of SiO₂, with no lattice to hold it. The etchant is met in dilute HF. Clusters and etchants are crossed systematically, so this needn't be a workable etch, and one step's rate isn't a film's etch rate.", "cluster_smiles": "O[Si:1](O[SiH3])(O[SiH3])[O:2][SiH3]", "etchant_smiles": "[OH2:3].F", "numbered_atoms": "1 is the centre, 2 leaves it, and 3 or an atom like it attacks. Protons on N, O, S and halogens are free to move, so the names are of the starting forms.", "total_charge": 0, "method": {"search": "A learned potential (OrbMol-v2), with a correction for the solvent that we fitted to DFT, searched at random for the complexes, intermediates and saddles, with protons passing directly or by way of the other molecules. It kept only paths on which the named etchant breaks the named bond, though a water may bind the centre too, and which leave the cluster's other bonds whole. So an attack by another of the molecules, on another bond or on a capping group may be faster. Most of that search ran on a quicker network that we taught to copy the potential, which then refined the lowest. All structures are closed shells, so no path by way of radicals, or of the solid's own electrons and holes, was searched.", "structures_and_vibrations": "B3LYP-D4 in PySCF, in a C-PCM continuum of water with SMD's radii (but at least 2 Å for metals), then converged the lowest candidates, followed each saddle downhill to both its ends by relaxations in short steps, and gave the vibrations, by differences of its forces. Its basis is def2-SVP on H to F, and def2-TZVP on heavier atoms without the main groups' f functions, with diffuse functions on N, chalcogens and halogens. Every structure, vibration and energy here is from DFT or beyond. ", "energies": "Final energies are single points by PySCF, in the def2-TZVPD basis with density fitting, in SMD's continuum of water at 25 °C, with SMD18's radii for Br and I and at least 2 Å for each metal. Elements past Kr have def2's scalar-relativistic core potentials, and there is no other relativity, no spin–orbit coupling and no counterpoise correction. The second continuum is C-PCM, with 1.2 times the van der Waals radii (1.32 Å for H, and at least 2.4 Å for metals) and no surface tensions. The values in a vacuum are on the same structures. There most ions with two or more negative charges don't bind their last electrons, which only the basis holds in. CCSD(T) is a composite estimate of its basis limit in a vacuum, with ωB97M-V's solvation energy added: Hartree–Fock in quadruple zeta, MP2's correlation extrapolated from triple and quadruple zeta (both by PySCF), and Psi4's DLPNO-CCSD(T) less its local MP2 in triple zeta, with its normal cut-offs, but for a tight one on pairs and looser ones on triples. The bases are jun-cc-pV(n+d)Z for H, B to F and Al to Cl, cc-pwCVnZ for the d block, and aug-cc-pwCVnZ less its highest diffuse shell for the heavier p block, with core potentials from Cu on. The d block's outer cores and the heavier p block's d shells are correlated, and other cores are frozen. On 14 small reactions of ours, the local approximation was 0.014 eV (0.6% of their mean size) from canonical CCSD(T) on average, and at most 0.04 eV (3%), and bound every complex a little too weakly.", "charges_and_bond_orders": "Charges, Wiberg's bond orders (both in intrinsic atomic orbitals) and frontier levels are ωB97M-V's in SMD. Atoms are numbered by their lines in that point's own structure, and angles are in degrees.", "free_energies": "A free energy adds to each method's energy the zero-point and thermal terms of a rigid rotor and harmonic oscillator, with Grimme's free-rotor entropy for soft modes, at 1 mol/L. Each state is the lowest arrangement that was found for it, with no symmetry number or entropy of conformers, so values are for one bond. Changes of conformer and of hydrogen bonds, the moves of protons away from an intermediate's centre or within the reactants' and products' complexes, and a metal's uptake of water are all taken to be fast.", "barriers_and_rates": "The barrier is the largest rise in free energy along the path, from the separate reactants, their complex, or any intermediate that is reached before that rise's top. B3LYP-D4, with estimated thermal terms, judges which minima off the path are so reached. But where such a minimum seemed deep enough to raise the barrier, and its way in lay within about 30 kJ/mol of that top, ωB97M-V at 25 °C settles it for all methods. Every method's barrier is along the path that is lowest by ωB97M-V, which needn't be its own lowest. Rates are Eyring's, with no tunnelling or recrossing. The continuum is that of pure water at 25 °C at every temperature, which is a rough stand-in for a hot or concentrated bath, and its own entropy is counted in the energy. Bringing molecules together costs a gas's entropy here, so a barrier from the separate reactants probably grows too fast with temperature, by roughly 15 kJ/mol in 100 K, and these rates give no reliable activation energy."}, "known_errors": "These calculations missed their check against measurements, in every method. On 31 measured rates of molecules in water, ωB97M-V's barriers are 13 kJ/mol (17%) off on average, which is over a hundredfold in rate. It orders 49 of 53 clearly different pairs of molecules' rates rightly, but its differences are about as far off as the measured ones are large. Against 19 etch rates of Si, Ge and their compounds, each taken as one site's barrier, it's 27 kJ/mol (30%) off, and orders only 16 of 21 clear pairs rightly, so it doesn't predict selectivities. Its 22 activation energies are 30 kJ/mol (51%) too low on average. No molecule tested an oxidation, fluoride's attack on Si, or any bond of Si or Ge but Si–O, and nothing tested HfO₂, ZrO₂, a low-k film or any III–V compound but AlN. For Si–O bonds, ωB97M-V's barriers are 13 kJ/mol (19%) too high on average for four methylsiloxanes with H₃O⁺ and OH⁻, but 30 (30%) too low against six etch rates of silica. Water's own path also runs in such a bath, so a barrier above water's doesn't mean that this etchant slows the step. In our own tests, three new searches in place of the one, with an earlier and less thorough way of following them up, moved 102 barriers by 4 kJ/mol (6%) on average, 13 of them by over 10, and by at most 26. Converging and vibrating the structures again in a triple-zeta basis on every atom moved 21 smaller cases' barriers by 1.2 kJ/mol (1.4%) on average, and by at most 4. The forces leave out the grid's response. Adding it, on a finer grid, moved 34 structures' free energies by 0.3 kJ/mol on average (0.4% of a typical barrier), and by at most 3.", "separate_reactants": {"about": "The zero of every level is the cluster alone at 1 mol/L, and the etchant together with its waters at 1 mol/L, each in the continuum.", "cluster": {"centre": "Si2", "centre's_charge": 1.96, "centre's_neighbours": [{"atoms": "Si2–O7", "group": "O(Si), which leaves", "length_ang": 1.622, "bond_order": 0.72, "charge": -1.02, "hydrogen_bonds_accepted": 0}, {"atoms": "Si2–O1", "group": "OH", "length_ang": 1.63, "bond_order": 0.76, "charge": -0.91, "hydrogen_bonds_accepted": 0, "angle_from_the_leaving_atom": 111}, {"atoms": "Si2–O3", "group": "O(Si)", "length_ang": 1.622, "bond_order": 0.72, "charge": -1.02, "hydrogen_bonds_accepted": 0, "angle_from_the_leaving_atom": 109}, {"atoms": "Si2–O5", "group": "O(Si)", "length_ang": 1.616, "bond_order": 0.73, "charge": -1.02, "hydrogen_bonds_accepted": 0, "angle_from_the_leaving_atom": 110}], "highest_filled_eV": -11.045, "lowest_empty_eV": 0.694}, "etchant_with_its_waters": {"molecules": "HF + 4 H₂O", "highest_filled_eV": -11.544, "imaginary_modes_counted_as_real_per_cm": ["13i"]}}, "mechanism": "associative: the centre takes a new group, and the bond breaks afterwards", "lowest_path_found": [{"point": "the reactants' complex", "molecules": "Si₄H₁₀O₄ + HF + 4 H₂O", "free_energy_at_25_C_kJ_per_mol": {"ωB97M-V": 28.0, "PBE0-D3(BJ)": 24.2, "r²SCAN-D4": 22.1, "LC-ωPBE-D3(BJ)": 29.3, "ωB97M-V in C-PCM": 30.8}, "energy_without_thermal_terms_by_ωB97M-V_kJ_per_mol": -39.6, "centre": "Si2", "centre's_charge": 1.94, "centre's_neighbours": [{"atoms": "Si2–O7", "group": "O(Si), which leaves", "length_ang": 1.642, "bond_order": 0.69, "charge": -1.01, "hydrogen_bonds_accepted": 1}, {"atoms": "Si2–O1", "group": "OH", "length_ang": 1.612, "bond_order": 0.82, "charge": -0.92, "hydrogen_bonds_accepted": 0, "angle_from_the_leaving_atom": 112}, {"atoms": "Si2–O3", "group": "O(Si)", "length_ang": 1.616, "bond_order": 0.73, "charge": -1.01, "hydrogen_bonds_accepted": 0, "angle_from_the_leaving_atom": 107}, {"atoms": "Si2–O5", "group": "O(Si)", "length_ang": 1.633, "bond_order": 0.71, "charge": -1.01, "hydrogen_bonds_accepted": 1, "angle_from_the_leaving_atom": 107}], "imaginary_modes_counted_as_real_per_cm": ["8i"]}, {"point": "saddle 1", "what": "Between the two ends of its descents, Si2–O11 forms.", "unstable_mode_per_cm": "105i", "that_mode_mostly_changes": ["Si2–O11"], "free_energy_at_25_C_kJ_per_mol": {"ωB97M-V": 61.3, "PBE0-D3(BJ)": 67.7, "r²SCAN-D4": 60.6, "LC-ωPBE-D3(BJ)": 67.4, "ωB97M-V in C-PCM": 63.1}, "energy_without_thermal_terms_by_ωB97M-V_kJ_per_mol": -9.9, "centre": "Si2", "centre's_charge": 1.9, "centre's_neighbours": [{"atoms": "Si2–O7", "group": "O(Si), which leaves", "length_ang": 1.631, "bond_order": 0.71, "charge": -1.01, "hydrogen_bonds_accepted": 0}, {"atoms": "Si2–O1", "group": "OH", "length_ang": 1.658, "bond_order": 0.71, "charge": -0.86, "hydrogen_bonds_accepted": 1, "angle_from_the_leaving_atom": 118}, {"atoms": "Si2–O3", "group": "O(Si)", "length_ang": 1.636, "bond_order": 0.71, "charge": -1.01, "hydrogen_bonds_accepted": 0, "angle_from_the_leaving_atom": 117}, {"atoms": "Si2–O5", "group": "O(Si)", "length_ang": 1.676, "bond_order": 0.65, "charge": -1.03, "hydrogen_bonds_accepted": 0, "angle_from_the_leaving_atom": 100}, {"atoms": "Si2–O11", "group": "OH₂", "length_ang": 2.3, "bond_order": 0.2, "charge": -0.74, "hydrogen_bonds_accepted": 0, "angle_from_the_leaving_atom": 81}]}, {"point": "intermediate 1", "what": "an adduct", "molecules": "Si₄H₁₂O₅ + HF + 3 H₂O", "free_energy_at_25_C_kJ_per_mol": {"ωB97M-V": 59.9, "PBE0-D3(BJ)": 63.0, "r²SCAN-D4": 55.7, "LC-ωPBE-D3(BJ)": 62.5, "ωB97M-V in C-PCM": 63.9}, "energy_without_thermal_terms_by_ωB97M-V_kJ_per_mol": -15.1, "centre": "Si2", "centre's_charge": 1.88, "centre's_neighbours": [{"atoms": "Si2–O7", "group": "O(Si), which leaves", "length_ang": 1.653, "bond_order": 0.68, "charge": -1.01, "hydrogen_bonds_accepted": 0}, {"atoms": "Si2–O1", "group": "OH", "length_ang": 1.676, "bond_order": 0.69, "charge": -0.86, "hydrogen_bonds_accepted": 1, "angle_from_the_leaving_atom": 119}, {"atoms": "Si2–O3", "group": "O(Si)", "length_ang": 1.656, "bond_order": 0.68, "charge": -1.02, "hydrogen_bonds_accepted": 0, "angle_from_the_leaving_atom": 120}, {"atoms": "Si2–O5", "group": "O(Si)", "length_ang": 1.718, "bond_order": 0.59, "charge": -1.03, "hydrogen_bonds_accepted": 0, "angle_from_the_leaving_atom": 95}, {"atoms": "Si2–O11", "group": "OH₂", "length_ang": 1.958, "bond_order": 0.36, "charge": -0.7, "hydrogen_bonds_accepted": 0, "angle_from_the_leaving_atom": 86}]}, {"point": "saddle 2", "what": "Between the two ends of its descents, Si2–O7 breaks, H14 moves from O13 to O7 and H30 moves from O12 to F10.", "unstable_mode_per_cm": "479i", "that_mode_mostly_changes": ["O7–H14", "O13–H14"], "free_energy_at_25_C_kJ_per_mol": {"ωB97M-V": 87.3, "PBE0-D3(BJ)": 85.3, "r²SCAN-D4": 75.7, "LC-ωPBE-D3(BJ)": 83.2, "ωB97M-V in C-PCM": 96.0}, "energy_without_thermal_terms_by_ωB97M-V_kJ_per_mol": 19.7, "centre": "Si2", "centre's_charge": 1.87, "centre's_neighbours": [{"atoms": "Si2–O7", "group": "O(Si), which leaves", "length_ang": 1.874, "bond_order": 0.43, "charge": -0.92, "hydrogen_bonds_accepted": 1}, {"atoms": "Si2–O1", "group": "OH", "length_ang": 1.663, "bond_order": 0.74, "charge": -0.9, "hydrogen_bonds_accepted": 0, "angle_from_the_leaving_atom": 90}, {"atoms": "Si2–O3", "group": "O(Si)", "length_ang": 1.652, "bond_order": 0.68, "charge": -1.02, "hydrogen_bonds_accepted": 0, "angle_from_the_leaving_atom": 91}, {"atoms": "Si2–O5", "group": "O(Si)", "length_ang": 1.659, "bond_order": 0.66, "charge": -1.01, "hydrogen_bonds_accepted": 0, "angle_from_the_leaving_atom": 87}, {"atoms": "Si2–O12", "group": "OH", "length_ang": 1.792, "bond_order": 0.51, "charge": -0.8, "hydrogen_bonds_accepted": 1, "angle_from_the_leaving_atom": 180}], "other_changing_bonds": [{"atoms": "O7–H14", "length_ang": 1.247, "bond_order": 0.38}, {"atoms": "F10–H30", "length_ang": 1.074, "bond_order": 0.48}, {"atoms": "O12–H30", "length_ang": 1.292, "bond_order": 0.34}, {"atoms": "O13–H14", "length_ang": 1.17, "bond_order": 0.46}]}, {"point": "the products' complex", "molecules": "Si₃H₈O₄ + SiH₄O + HF + 3 H₂O", "free_energy_at_25_C_kJ_per_mol": {"ωB97M-V": 39.9, "PBE0-D3(BJ)": 37.3, "r²SCAN-D4": 34.2, "LC-ωPBE-D3(BJ)": 43.7, "ωB97M-V in C-PCM": 40.8}, "energy_without_thermal_terms_by_ωB97M-V_kJ_per_mol": -24.2, "centre": "Si2", "centre's_charge": 1.95, "centre's_neighbours": [{"atoms": "Si2–O7", "group": "OH(Si), which leaves", "length_ang": 3.49, "bond_order": 0, "charge": -0.9, "hydrogen_bonds_accepted": 1}, {"atoms": "Si2–O1", "group": "OH", "length_ang": 1.647, "bond_order": 0.71, "charge": -0.86, "hydrogen_bonds_accepted": 1}, {"atoms": "Si2–O3", "group": "O(Si)", "length_ang": 1.614, "bond_order": 0.74, "charge": -1.01, "hydrogen_bonds_accepted": 0}, {"atoms": "Si2–O5", "group": "O(Si)", "length_ang": 1.612, "bond_order": 0.74, "charge": -1.01, "hydrogen_bonds_accepted": 0}, {"atoms": "Si2–O13", "group": "OH", "length_ang": 1.633, "bond_order": 0.75, "charge": -0.9, "hydrogen_bonds_accepted": 1}], "imaginary_modes_counted_as_real_per_cm": ["6i"]}], "barrier": {"at_25_C_kJ_per_mol": {"ωB97M-V": 87.3, "PBE0-D3(BJ)": 85.3, "r²SCAN-D4": 75.7, "LC-ωPBE-D3(BJ)": 83.2, "ωB97M-V in C-PCM": 96.0}, "range_over_the_methods_kJ_per_mol": 20.3, "that_range_as_percent_of_ωB97M-V's_barrier": 23, "by_ωB97M-V_it_runs": "from the separate reactants to saddle 2", "its_parts_by_ωB97M-V_kJ_per_mol": {"energy_in_a_vacuum": 40.2, "the_continuum": -20.6, "zero_point_energy": 2.3, "thermal_enthalpy": -5.7, "minus_T_times_entropy": 71.0}, "the_same_rise_by_the_structures'_B3LYP-D4_kJ_per_mol": 92.0}, "rates": [{"celsius": 25, "barrier_by_ωB97M-V_kJ_per_mol": 87.3, "log10_of_the_rate_per_second_with_1_mol_per_L_of_etchant": {"ωB97M-V": -2.5, "PBE0-D3(BJ)": -2.1, "r²SCAN-D4": -0.5, "LC-ωPBE-D3(BJ)": -1.8, "ωB97M-V in C-PCM": -4.0}, "log10_of_the_dilute_rate_constant_from_the_separate_reactants_by_ωB97M-V_L_per_mol_s": -2.5}, {"celsius": 80, "barrier_by_ωB97M-V_kJ_per_mol": 100.0, "log10_of_the_rate_per_second_with_1_mol_per_L_of_etchant": {"ωB97M-V": -1.9, "PBE0-D3(BJ)": -1.6, "r²SCAN-D4": -0.2, "LC-ωPBE-D3(BJ)": -1.3, "ωB97M-V in C-PCM": -3.2}}], "another_path": {"mechanism": "associative: the centre takes a new group, and the bond breaks afterwards", "points": ["the reactants' complex", {"point": "saddle 3", "what": "Between the two ends of its descents, Si2–O12 forms, H25 moves from O11 to O9, H28 moves from F10 to O11, H30 moves from O12 to F10 and H32 moves from O9 to O13.", "unstable_mode_per_cm": "408i", "that_mode_mostly_changes": ["O9–H32", "O13–H32"], "free_energy_at_25_C_kJ_per_mol": {"ωB97M-V": 87.6, "PBE0-D3(BJ)": 83.4, "r²SCAN-D4": 72.0, "LC-ωPBE-D3(BJ)": 83.6, "ωB97M-V in C-PCM": 99.4}, "energy_without_thermal_terms_by_ωB97M-V_kJ_per_mol": 12.7, "centre": "Si2", "centre's_charge": 1.86, "centre's_neighbours": [{"atoms": "Si2–O7", "group": "O(Si), which leaves", "length_ang": 1.8, "bond_order": 0.5, "charge": -0.98, "hydrogen_bonds_accepted": 1}, {"atoms": "Si2–O1", "group": "OH", "length_ang": 1.685, "bond_order": 0.69, "charge": -0.87, "hydrogen_bonds_accepted": 1, "angle_from_the_leaving_atom": 90}, {"atoms": "Si2–O3", "group": "O(Si)", "length_ang": 1.661, "bond_order": 0.68, "charge": -1.02, "hydrogen_bonds_accepted": 0, "angle_from_the_leaving_atom": 92}, {"atoms": "Si2–O5", "group": "O(Si)", "length_ang": 1.662, "bond_order": 0.67, "charge": -1.01, "hydrogen_bonds_accepted": 0, "angle_from_the_leaving_atom": 90}, {"atoms": "Si2–O12", "group": "OH", "length_ang": 1.813, "bond_order": 0.49, "charge": -0.8, "hydrogen_bonds_accepted": 1, "angle_from_the_leaving_atom": 177}], "other_changing_bonds": [{"atoms": "O9–H32", "length_ang": 1.257, "bond_order": 0.38}, {"atoms": "F10–H30", "length_ang": 1.077, "bond_order": 0.47}, {"atoms": "O11–H25", "length_ang": 1.595, "bond_order": 0.16}, {"atoms": "O12–H30", "length_ang": 1.292, "bond_order": 0.35}, {"atoms": "O13–H32", "length_ang": 1.166, "bond_order": 0.46}]}, {"point": "intermediate 2", "what": "an adduct", "molecules": "Si₄H₁₁O₅⁻ + HF + H₃O⁺ + 2 H₂O", "free_energy_at_25_C_kJ_per_mol": {"ωB97M-V": 84.5, "PBE0-D3(BJ)": 84.3, "r²SCAN-D4": 74.6, "LC-ωPBE-D3(BJ)": 85.5, "ωB97M-V in C-PCM": 93.0}, "energy_without_thermal_terms_by_ωB97M-V_kJ_per_mol": 2.2, "centre": "Si2", "centre's_charge": 1.86, "centre's_neighbours": [{"atoms": "Si2–O7", "group": "O(Si), which leaves", "length_ang": 1.797, "bond_order": 0.5, "charge": -0.98, "hydrogen_bonds_accepted": 1}, {"atoms": "Si2–O1", "group": "OH", "length_ang": 1.69, "bond_order": 0.68, "charge": -0.88, "hydrogen_bonds_accepted": 1, "angle_from_the_leaving_atom": 90}, {"atoms": "Si2–O3", "group": "O(Si)", "length_ang": 1.668, "bond_order": 0.66, "charge": -1.01, "hydrogen_bonds_accepted": 0, "angle_from_the_leaving_atom": 90}, {"atoms": "Si2–O5", "group": "O(Si)", "length_ang": 1.737, "bond_order": 0.57, "charge": -1.03, "hydrogen_bonds_accepted": 0, "angle_from_the_leaving_atom": 176}, {"atoms": "Si2–O13", "group": "OH", "length_ang": 1.712, "bond_order": 0.62, "charge": -0.81, "hydrogen_bonds_accepted": 1, "angle_from_the_leaving_atom": 87}]}, {"point": "saddle 4", "what": "Between the two ends of its descents, Si2–O7 breaks and H14 moves from O13 to O7.", "unstable_mode_per_cm": "498i", "that_mode_mostly_changes": ["O7–H14", "O13–H14"], "free_energy_at_25_C_kJ_per_mol": {"ωB97M-V": 88.6, "PBE0-D3(BJ)": 86.6, "r²SCAN-D4": 76.7, "LC-ωPBE-D3(BJ)": 86.2, "ωB97M-V in C-PCM": 95.1}, "energy_without_thermal_terms_by_ωB97M-V_kJ_per_mol": 15.3, "centre": "Si2", "centre's_charge": 1.87, "centre's_neighbours": [{"atoms": "Si2–O7", "group": "O(Si), which leaves", "length_ang": 1.874, "bond_order": 0.43, "charge": -0.92, "hydrogen_bonds_accepted": 1}, {"atoms": "Si2–O1", "group": "OH", "length_ang": 1.675, "bond_order": 0.7, "charge": -0.87, "hydrogen_bonds_accepted": 1, "angle_from_the_leaving_atom": 89}, {"atoms": "Si2–O3", "group": "O(Si)", "length_ang": 1.651, "bond_order": 0.69, "charge": -1.01, "hydrogen_bonds_accepted": 0, "angle_from_the_leaving_atom": 90}, {"atoms": "Si2–O5", "group": "O(Si)", "length_ang": 1.657, "bond_order": 0.67, "charge": -1.0, "hydrogen_bonds_accepted": 0, "angle_from_the_leaving_atom": 87}, {"atoms": "Si2–O12", "group": "OH", "length_ang": 1.779, "bond_order": 0.52, "charge": -0.81, "hydrogen_bonds_accepted": 1, "angle_from_the_leaving_atom": 179}], "other_changing_bonds": [{"atoms": "O7–H14", "length_ang": 1.247, "bond_order": 0.38}, {"atoms": "O13–H14", "length_ang": 1.172, "bond_order": 0.46}]}, "the products' complex"], "barrier_at_25_C_kJ_per_mol": {"ωB97M-V": 88.6, "PBE0-D3(BJ)": 86.6, "r²SCAN-D4": 76.7, "LC-ωPBE-D3(BJ)": 86.2, "ωB97M-V in C-PCM": 99.4}}, "net_reaction": {"about": "That bond's reaction with the neutral reagent, between separate molecules in the continuum with no explicit water, each at 1 mol/L but for water, which is pure. Against eight measured equilibria, ωB97M-V's net reactions are 28 kJ/mol (109%) too favourable for the four in which HF replaces a borate's OH, and 6 (47%) off on average for the rest.", "smiles": "O + O[Si](O[SiH3])(O[SiH3])O[SiH3] >> O[SiH3] + O[Si](O)(O[SiH3])O[SiH3]", "free_energy_at_25_C_kJ_per_mol": {"ωB97M-V": 3.9, "PBE0-D3(BJ)": 5.3, "r²SCAN-D4": 3.0, "LC-ωPBE-D3(BJ)": 7.3, "CCSD(T)": 6.0, "ωB97M-V in C-PCM": 4.2}, "energy_without_thermal_terms_by_ωB97M-V_kJ_per_mol": 19.4}, "other_saddles_or_held_points": {"about": "These are the structures' own B3LYP-D4 energies, with no thermal terms, above the reactants' complex. None is on the paths above.", "list": [{"between": ["intermediate 2", "an adduct"], "is_a_saddle": true, "energy_kJ_per_mol": 66.8, "changing_bonds_ang": ["O–H 1.17", "O–H 1.26"]}, {"between": ["the products' complex", "an adduct"], "is_a_saddle": true, "energy_kJ_per_mol": 67.9, "changing_bonds_ang": ["Si–O 2.25"]}, {"between": ["intermediate 2", "intermediate 1"], "is_a_saddle": true, "energy_kJ_per_mol": 76.0, "changing_bonds_ang": ["O–H 1.53", "O–H 1.04", "O–H 1.21", "O–H 1.21"]}, {"between": ["the reactants' complex", "an adduct"], "is_a_saddle": true, "energy_kJ_per_mol": 77.7, "changing_bonds_ang": ["O–H 1.25", "O–H 1.54", "F–H 1.06", "O–H 1.32", "O–H 1.17", "O–H 1.03"]}]}, "starts_in_the_search": 9025, "series": ["Si–OSiH₃, with OH or OSiH₃ on the centre, in which what changes is the number of OSiH₃ groups on the centre", "Si(OSiH₃)₂R–OSiH₃, in which what changes is the group R on the centre", "Si(OH)–OSiH₃, with OSiH₃ or NHSiH₃ on the centre, in which what changes is the number of NHSiH₃ groups on the centre", "M(OSiH₃)₂(OH)–OSiH₃, in which what changes is the element M", "Si(OSiH₃)₂(OH)–OSiH₃ with each etchant"], "structures_ang": {"the separate cluster": ["O -2.136 1.673 -0.412", "Si -0.853 0.694 -0.181", "O -0.679 -0.334 -1.424", "Si -0.400 -1.881 -1.924", "O -1.164 -0.119 1.180", "Si -0.639 -0.753 2.608", "O 0.509 1.562 -0.025", "Si 2.131 1.660 -0.311", "H -2.162 2.243 -1.194", "H -0.120 -2.741 -0.749", "H 0.766 -1.879 -2.837", "H -1.598 -2.378 -2.639", "H -0.802 -2.225 2.562", "H 0.788 -0.408 2.813", "H -1.459 -0.191 3.706", "H 2.403 2.894 -1.083", "H 2.575 0.473 -1.080", "H 2.839 1.712 0.989"], "the reactants' complex": ["O 1.323 -0.042 1.539", "Si -0.175 0.395 1.139", "O -0.858 1.136 2.401", "Si -0.910 2.373 3.491", "O -0.163 1.374 -0.168", "Si -1.252 2.193 -1.121", "O -1.121 -0.894 0.765", "Si -2.423 -1.672 1.459", "O 2.309 0.952 -1.733", "F 1.572 -3.342 -1.185", "O -0.383 -2.087 -1.700", "O 0.428 -0.176 -3.363", "O 2.959 -1.267 -0.182", "H 1.929 -0.522 0.911", "H 0.206 2.230 4.454", "H -0.795 3.667 2.778", "H -2.207 2.296 4.200", "H -2.208 1.235 -1.720", "H -1.983 3.175 -0.288", "H -0.477 2.883 -2.172", "H -3.582 -0.753 1.502", "H -2.069 -2.107 2.829", "H -2.718 -2.840 0.602", "H -0.112 -1.361 -2.335", "H 2.657 0.173 -1.244", "H 0.695 -2.796 -1.414", "H -0.676 -1.640 -0.878", "H 1.637 1.317 -1.130", "H 1.179 0.240 -2.868", "H 0.818 -0.541 -4.172", "H 3.842 -1.505 0.140", "H 2.558 -2.095 -0.536"], "saddle 1": ["O 0.658 -0.565 -1.270", "Si 0.941 0.345 0.087", "O 0.853 -0.432 1.524", "Si 1.953 -1.013 2.608", "O 2.599 0.525 -0.068", "Si 3.650 1.787 -0.065", "O 0.482 1.909 0.065", "Si -0.652 2.951 0.649", "O -3.064 0.398 -1.898", "F -2.098 -3.638 -1.337", "O -1.329 0.044 0.307", "O -1.431 -1.693 -2.544", "O -1.849 -2.513 1.142", "H 1.462 -0.723 -1.790", "H 1.186 -1.590 3.735", "H 2.823 0.080 3.108", "H 2.793 -2.065 1.987", "H 3.442 2.657 -1.251", "H 5.023 1.229 -0.108", "H 3.498 2.607 1.163", "H -0.997 2.627 2.053", "H -1.872 2.932 -0.191", "H -0.051 4.305 0.594", "H -4.008 0.290 -1.701", "H -3.004 1.205 -2.434", "H -1.811 -2.783 -1.880", "H -1.526 -0.876 0.612", "H -1.906 0.199 -0.470", "H -0.649 -1.308 -2.069", "H -2.126 -0.999 -2.439", "H -1.061 -2.871 1.578", "H -1.928 -3.020 0.305"], "intermediate 1": ["O 0.643 -0.740 -1.232", "Si 0.737 0.214 0.142", "O 0.780 -0.514 1.629", "Si 2.023 -0.912 2.636", "O 2.437 0.429 0.020", "Si 3.393 1.752 -0.083", "O 0.378 1.823 0.027", "Si -0.605 2.980 0.652", "O -2.836 0.502 -1.799", "F -2.215 -3.619 -1.439", "O -1.192 -0.084 0.295", "O -1.424 -1.709 -2.618", "O -1.876 -2.528 1.026", "H 1.501 -0.846 -1.669", "H 1.411 -1.518 3.842", "H 2.800 0.284 3.041", "H 2.933 -1.902 2.009", "H 3.171 2.497 -1.351", "H 4.805 1.294 -0.051", "H 3.178 2.687 1.051", "H -0.851 2.734 2.094", "H -1.904 3.014 -0.065", "H 0.075 4.286 0.483", "H -3.780 0.505 -1.574", "H -2.676 1.344 -2.254", "H -1.873 -2.774 -1.977", "H -1.454 -1.011 0.581", "H -1.772 0.160 -0.471", "H -0.618 -1.390 -2.125", "H -2.067 -0.974 -2.486", "H -1.128 -2.952 1.474", "H -1.994 -3.030 0.188"], "saddle 2": ["O -0.937 0.288 1.661", "Si -0.844 -0.288 0.103", "O 0.578 -0.851 -0.521", "Si 1.572 -0.544 -1.792", "O -2.170 -0.233 -0.891", "Si -3.195 -1.267 -1.656", "O -0.447 1.441 -0.503", "Si -1.371 2.307 -1.589", "O 3.011 0.825 1.597", "F 0.553 -3.172 1.670", "O 1.957 -1.245 2.966", "O -1.213 -1.941 0.689", "O 1.396 2.547 0.601", "H 0.501 2.019 0.064", "H 2.422 -1.742 -1.990", "H 2.442 0.626 -1.529", "H 0.782 -0.292 -3.022", "H -2.436 -2.288 -2.419", "H -4.012 -0.459 -2.591", "H -4.088 -1.945 -0.684", "H -0.662 3.603 -1.742", "H -1.437 1.643 -2.908", "H -2.732 2.570 -1.072", "H 3.590 0.467 0.907", "H 2.612 0.034 2.050", "H 2.632 -1.690 3.501", "H -0.839 1.245 1.758", "H 1.485 -1.969 2.494", "H -1.974 -1.995 1.287", "H -0.251 -2.623 1.218", "H 2.024 1.844 1.011", "H 1.051 3.084 1.334"], "the products' complex": ["O -0.878 1.100 -0.781", "Si -0.126 -0.346 -1.018", "O -0.926 -1.226 -2.109", "Si -1.775 -2.574 -2.536", "O 1.352 0.032 -1.542", "Si 2.704 -0.223 -2.448", "O 1.298 0.239 2.114", "Si 2.912 0.505 1.836", "O -2.622 -1.564 1.503", "F 0.299 3.233 -0.361", "O -2.640 1.122 1.181", "O -0.365 2.288 2.339", "O -0.088 -1.209 0.367", "H 0.686 1.027 2.243", "H -1.338 -2.985 -3.889", "H -3.220 -2.251 -2.549", "H -1.511 -3.662 -1.565", "H 3.236 1.094 -2.866", "H 3.709 -0.936 -1.628", "H 2.359 -1.034 -3.640", "H 3.107 1.531 0.782", "H 3.593 0.955 3.076", "H 3.475 -0.790 1.395", "H -2.579 -1.912 2.407", "H -1.700 -1.602 1.166", "H -1.630 1.125 -0.114", "H -2.779 0.161 1.391", "H -3.519 1.517 1.075", "H -0.084 2.864 1.606", "H -1.224 1.919 2.033", "H -0.148 2.378 -0.575", "H 0.422 -0.775 1.106"], "saddle 3": ["O -0.905 0.373 1.593", "Si -0.773 -0.301 0.054", "O 0.646 -0.967 -0.496", "Si 1.713 -0.646 -1.703", "O -2.116 -0.363 -0.924", "Si -3.091 -1.494 -1.609", "O -0.343 1.310 -0.626", "Si -1.176 2.177 -1.756", "O 2.853 0.816 1.904", "F 0.575 -3.065 1.952", "O 1.111 -0.648 3.179", "O -1.142 -1.914 0.794", "O 1.599 2.451 0.631", "H 0.844 2.012 0.096", "H 2.517 -1.874 -1.914", "H 2.629 0.464 -1.344", "H 1.011 -0.306 -2.965", "H -2.288 -2.553 -2.270", "H -3.921 -0.803 -2.624", "H -3.981 -2.118 -0.598", "H -0.399 3.425 -1.971", "H -1.282 1.467 -3.053", "H -2.535 2.550 -1.290", "H 3.383 0.256 1.313", "H 2.217 0.196 2.399", "H 0.311 -0.260 2.752", "H -0.822 1.338 1.606", "H 1.094 -1.579 2.870", "H -1.917 -1.912 1.376", "H -0.205 -2.555 1.411", "H 2.192 2.877 -0.010", "H 2.203 1.647 1.220"], "intermediate 2": ["O 1.547 -0.763 -0.589", "Si 0.160 0.186 -0.767", "O 0.243 1.709 -1.443", "Si 0.010 2.275 -2.971", "O -0.199 -0.584 -2.282", "Si 0.533 -1.690 -3.229", "O 0.452 0.905 0.854", "Si 0.464 2.505 1.254", "O 1.088 -2.909 1.171", "F -2.700 0.419 1.676", "O -1.605 -0.833 3.809", "O 0.698 -0.842 2.694", "O -1.347 -0.349 -0.153", "H 0.611 -0.106 1.969", "H 0.968 1.678 -3.933", "H 0.242 3.739 -2.917", "H -1.375 2.029 -3.441", "H 0.639 -3.016 -2.562", "H -0.289 -1.857 -4.456", "H 1.898 -1.271 -3.646", "H 0.592 2.554 2.734", "H -0.792 3.196 0.873", "H 1.620 3.227 0.668", "H 1.222 -2.369 0.360", "H 0.288 -3.432 1.003", "H 2.132 -0.458 0.121", "H -2.115 -0.339 3.127", "H -1.629 -0.278 4.605", "H 0.821 -1.719 2.187", "H -0.205 -0.872 3.187", "H -2.104 0.110 0.900", "H -1.868 -0.845 -0.803"], "saddle 4": ["O -0.846 0.545 1.533", "Si -0.760 -0.292 0.084", "O 0.640 -1.036 -0.378", "Si 1.687 -1.029 -1.644", "O -2.050 -0.291 -0.956", "Si -3.136 -1.355 -1.585", "O -0.210 1.289 -0.758", "Si -1.020 2.046 -2.004", "O 2.987 0.630 1.619", "F 0.350 -3.004 2.202", "O 1.131 -0.496 3.233", "O -1.258 -1.785 0.914", "O 1.729 2.367 0.209", "H 0.788 1.851 -0.264", "H 2.487 -2.274 -1.566", "H 2.599 0.137 -1.590", "H 0.944 -1.000 -2.928", "H -2.441 -2.536 -2.152", "H -3.865 -0.646 -2.662", "H -4.100 -1.802 -0.550", "H -0.202 3.243 -2.321", "H -1.097 1.189 -3.208", "H -2.372 2.488 -1.596", "H 3.694 1.008 2.165", "H 2.360 0.187 2.255", "H 0.367 -0.082 2.772", "H -0.706 1.501 1.470", "H 1.029 -1.445 3.022", "H -2.050 -1.697 1.466", "H -0.349 -2.490 1.628", "H 2.238 1.695 0.797", "H 1.430 3.085 0.791"]}, "run_times": ["search by a learned potential (OrbMol-v2) plus a model of solvation (32 atoms): 1,107 s on 32 vCPUs (Intel Xeon).", "convergence of saddles, with the descents to their ends, by B3LYP-D4 in C-PCM water, in PySCF, 8 runs (32 atoms): 302 to 1,249 s each on 16 vCPUs (AMD EPYC).", "relaxation of the lowest candidates by B3LYP-D4 in C-PCM water, in PySCF, 5 runs (32 atoms): 293 to 696 s each on 16 vCPUs (AMD EPYC).", "vibrations by B3LYP-D4 in C-PCM water, in PySCF, 9 runs (32 atoms): 774 to 1,155 s each on 32 vCPUs (AMD EPYC, Intel Xeon).", "def2-TZVPD single points in PySCF, in four functionals in SMD water, and in ωB97M-V also in C-PCM and a vacuum, 14 runs (32 atoms): 645 to 1,037 s each on 8 vCPUs (AMD EPYC, Intel Xeon).", "search by a learned potential (OrbMol-v2) plus a model of solvation, 4 runs (14 to 18 atoms): 133 to 386 s each on 16 vCPUs (AMD EPYC, Intel Xeon).", "relaxation of the lowest candidates by B3LYP-D4 in C-PCM water, in PySCF (18 atoms): 395 s on 8 vCPUs (AMD EPYC).", "vibrations by B3LYP-D4 in C-PCM water, in PySCF, 2 runs (15 to 18 atoms): 145 to 315 s each on 16 vCPUs (AMD EPYC).", "relaxation of the lowest candidates by B3LYP-D4 in C-PCM water, in PySCF, 5 runs (3 to 15 atoms): 17 to 315 s each on 4 vCPUs (AMD EPYC, Intel Xeon).", "vibrations by B3LYP-D4 in C-PCM water, in PySCF, 4 runs (3 to 14 atoms): 7 to 233 s each on 4 vCPUs (AMD EPYC).", "def2-TZVPD single points in PySCF, in four functionals in SMD water, and in ωB97M-V also in C-PCM and a vacuum, 6 runs (3 to 18 atoms): 18 to 286 s each on 4 vCPUs (AMD EPYC).", "search by a learned potential (OrbMol-v2) plus a model of solvation, 2 runs (3 to 6 atoms): 10 to 18 s each on 4 vCPUs (AMD EPYC)."]}